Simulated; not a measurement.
{"formula": "MgCuGa2", "space_group": "R3m", "property": "orbital make-up of the electronic states", "method": {"name": "r²SCAN, with Löwdin's projections of the states", "program": "our DFT code", "known_error": "In our tests on 61 crystals, our DFT code and VASP agreed within 0.05 eV on a centre and 1 point on a share nine times in ten, but another choice of orbitals often changes a share by 10 to 60% of itself, and typically moves a centre by 0.1 eV, or by 0.3 for an early metal's d and 0.7 for a metal's p."}, "notes": ["Our DFT code projects the states on free atoms' orbitals, made orthogonal by Löwdin's method, and our own script averages over energy, so counts and shares are approximate.", "A shell's centre is the mean energy of the middle 80% of its filled states, over all its element's atoms, and its marks are the means around their 10% and 90% points. Its count includes its share of the bonds, so a formally empty shell has one too.", "Energies are from the Fermi level, and states are counted down to −12 eV, or −17 for Ga 4s and Ga 4p. A shell may have gaps between its marks, so its centre is a mean and needn't be a level. Weight in a distant band can pull a mark far out, and the centre too.", "Densities of states are of both spins, and are converged to about 5%, except beside narrow peaks and in dips. Those at the Fermi level are averaged over about 0.1 eV, so beside a steep edge they take in its tail.", "The rest of the states lies in shells that aren't named, such as most elements' outer s, or in no orbital, as between the atoms. Most metals' empty p shells aren't projected on, so their neighbours' counts and shares take in part of that weight."], "structure": {"cell": {"a": 4.132, "c": 13.784}, "sites": [["Mg", "3a", 0, 0, 0], ["Cu", "3a", 0, 0, 0.1912], ["Ga", "3a", 0, 0, 0.5629], ["Ga", "3a", 0, 0, 0.787]], "relaxed_in": "r²SCAN", "starting_structure": "a calculated one from the Alexandria database"}, "values": {"filled_shells": {"Cu 3d": {"electrons_per_atom": 9.7, "centre_eV": -3.9, "lower_mark_eV": -4.7, "upper_mark_eV": -3.1}, "Ga 4s": {"electrons_per_atom": 1.3, "centre_eV": -6.51, "lower_mark_eV": -9.8, "upper_mark_eV": -1.7}, "Ga 4p": {"electrons_per_atom": 2.6, "centre_eV": -3.52, "lower_mark_eV": -7.9, "upper_mark_eV": -0.8}}, "states_at_the_fermi_level_per_eV_per_atom": 0.21, "mean_states_per_eV_per_atom_in_ranges_from_the_fermi_level": {"−1.5 to 0 eV": 0.3, "−0.3 to 0 eV": 0.24, "0 to 0.3 eV": 0.22, "0 to 1.5 eV": 0.27}, "shares_at_the_fermi_level_percent": {"Ga 4p": 61, "Ga 4s": 16, "Cu 3d": 7, "the rest": 16}, "states_at_the_fermi_level_per_eV_per_atom_of_its_element": {"Cu 3d": 0.062, "Ga 4s": 0.069, "Ga 4p": 0.26}}, "ground_state": {"method": "r²SCAN", "program": "our DFT code", "energy_above_hull_meV_per_atom": 64, "magnetic_order": "none"}, "notes_on_the_results": {"notes": ["Within 1.5 eV of the Fermi level the density of states, per eV and atom and averaged over about 0.1 eV, is highest (0.34) at the lower end of that range. Within 1.5 eV of the Fermi level it is lowest (0.21) at +0.05 eV.", "The remaining notes are on the crystal's structure and ground state.", "The crystal lies 64 meV per atom above another structure of this formula, one built by analogy with a form of MgCuAl₂, in space group Cmcm."]}, "run_times": {"this_property": ["Our DFT code, r²SCAN single point with density of states (4 atoms, 10×10×10 k-mesh, 19×19×19 k-mesh for the density of states): 80 s on 4 vCPUs (Intel Xeon)."]}}